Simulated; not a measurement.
{"formula": "Na5HgF8", "space_group": "I-4", "property": "magnetic ground state among collinear orders", "method": {"name": "r²SCAN", "program": "dft", "known_error": "On insulators without a U in our tests, it told rightly whether a magnet has a net moment or is an antiferromagnet in 124 of 135, missed measured ordered moments by 0.4 μB on average, and gave an order to 9 of 22 that really have none. Its competing phases and elements may have used any of our builds. Put on one zero, their energies agreed within 0.13 meV per atom in nine of ten, but about one magnetic run in fifty ended in another state."}, "notes": ["The moments are spins alone, and a site's is that within a sphere whose radius is about 0.4 of its atom's shortest bond.", "A label such as F1 counts that element's sites, in the structure's order.", "The values with spin–orbit coupling rest on a further run, with no atom moved and the spins started along c. All the others leave it out."], "caution": "Some of these results are doubtful; see the notes after them.", "values": {"magnetic_order": "antiferromagnetic", "kind_of_order_is_decided_in_this_method": true, "net_moment_μB_per_formula_unit": 0.0, "site_moments_μB": {"Hg": [0.3, -0.3], "F1": [0.16, -0.16]}, "with_spin_orbit": {"sizes_of_spin_moments_μB": {"Hg": 0.31, "F": {"from": 0.0, "to": 0.15}}}, "without_it_on_the_same_k_points": {"sizes_of_spin_moments_μB": {"Hg": 0.3, "F": {"from": 0.0, "to": 0.16}}}, "list_of_orders": [{"order": "spins opposed in half of the Hg–Hg pairs at 6.02 Å, all at 6.90 Å and all at 7.05 Å", "energy_meV_per_magnetic_atom": -4.7}, {"order": "the ground state's order (spins opposed in half of the Hg–Hg pairs at 6.02 Å, all at 6.90 Å and none at 7.05 Å)", "energy_meV_per_magnetic_atom": -4.7}, {"order": "spins opposed in half of the Hg–Hg pairs at 6.02 Å, half at 6.90 Å and all at 7.05 Å", "energy_meV_per_magnetic_atom": -2.3}, {"order": "parallel spins", "energy_meV_per_magnetic_atom": 0}, {"order": "spins opposed in all of the Hg–Hg pairs at 6.02 Å, none at 6.90 Å and none at 7.05 Å", "energy_meV_per_magnetic_atom": 0.1}]}, "structure": {"cell": {"a": 6.896, "c": 7.048}, "sites": [["Na", "2a", 0, 0, 0], ["Na", "8g", 0.1225, 0.2686, 0.6234], ["Hg", "2c", 0, 0.5, 0.25], ["F", "8g", 0.045, 0.199, 0.3023], ["F", "8g", 0.0808, 0.3161, 0.9417]], "relaxed_in": "r²SCAN", "starting_structure": "a calculated one from the Alexandria database"}, "ground_state": {"method": "r²SCAN", "program": "dft", "energy_above_hull_meV_per_atom": 46}, "notes_on_the_results": {"notes": ["By their coarse meshes of k-points, the list's energies can be several meV off.", "Spins are opposed in half of the Hg–Hg pairs at 6.02 Å and in all at 6.90 Å. The spins form alternating (110) layers, 4.9 Å apart. With its spins parallel, the net moment is 1.00 μB per formula unit, which counts the spin outside the spheres too.", "This is the lowest state found from six collinear starts. The list's distances and energies, per Hg, are from rougher runs with fewer k-points, on the structure relaxed from parallel spins. With the full k-points, and relaxed only where that promised a gain, this state lies 4.7 meV per Hg below parallel spins. Relaxing this order promised next to no gain, so its structure is the one to which the parallel start relaxed. The list leaves out the state without moments, which lies at +152.", "At its size, the gap in r²SCAN is typically 20 to 40% too narrow, by our tests, and can be under half the real one."]}}